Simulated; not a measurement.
{"property": "capture of carriers at a defect's level", "host": "α-Al₂O₃", "formula": "Al2O3", "space_group": "R-3c", "defect": "Se on a site of O", "symbol": "Se_O", "level": "(+4/+3)", "series": ["Capture at the levels of Se_O in α-Al₂O₃", "Capture at the (+4/+3) level of Se_O in α-Al₂O₃, alone and with a neighbouring defect", "Capture at the (+4/+3) level of defects on a site of O in α-Al₂O₃", "Capture at the (+4/+3) level of Se on an anion's site, in several hosts"], "method": "Every value is calculated by DFT, and not measured, in our plane-wave PAW DFT code. Each is under its method's name: the screened hybrid HSE06; DD-r²SCAN, which is r²SCAN with a share of 1/ε∞ = 0.322 of unscreened exact exchange; the middle-range hybrid HISS; or plain r²SCAN, whose gap is too narrow. The cell has 190 sites, on r²SCAN's lattice, with one mean-value k-point and smooth cutoffs centred on 510 eV (HSE06 and HISS) and 540 eV (DD-r²SCAN and r²SCAN). Each charge's start came from a search of many sites, shapes and spins in r²SCAN and HSE06. HSE06 relaxed those starts. To find two states that a downhill path joins, one charge's structure is then given the other charge and relaxed. Each method relaxed both states at those spins, and followed each along the line through the minima, with closed shells kept unpolarised. Lower electronic states were searched for at both minima's structures, and not at the other points. The points take a looser SCF tolerance than the default, which moved a test's energy by under 0.2 meV. Where the carrier leaves its orbital on the defect, the difference of the two curves is extended as a straight line. Levels have Kumagai and Oba's correction (Phys. Rev. B 89, 195205), and count from that method's own band edges. The ions beyond the cell are added, as a second vibration that a point charge displaces, to the relaxation energies, Huang–Rhys factors, light, barriers and cross-sections. Cross-sections follow Alkauskas, Yan and Van de Walle (Phys. Rev. B 90, 075202), on each method's anharmonic curves. All take HSE06's electron–phonon coupling with the bands within 26 meV of the edge, uncorrected for the cell's charge, and a point charge's Sommerfeld factor at HSE06's harmonic mean mass. That analysis is by our own code. There is no spin–orbit coupling, dispersion term, vibrational entropy or narrowing of the gap by vibrations.", "lab_check": {"result": "This kind missed most of the marks that were set before it was compared with measurements. Only its levels passed. The figures are HSE06's, mostly for Si, Ge and GaN, and no gate oxide or silicon nitride was checked.", "levels": "Passed in HSE06 and DD-r²SCAN, and missed in the other two. 55 of 57 were found, and missed by 0.13 eV on average (10% of the gap), and by up to 0.67. DD-r²SCAN's missed by 0.13, HISS's by 0.18 and r²SCAN's by 0.28. Differences within a host missed by 0.14 eV, which is 90% of their mean size, though those over 0.2 eV had the right sign in 93% of pairs. The only three in oxides (Ga₂O₃ and ZnO) were all about 0.4 eV too shallow (34 to 71% of their depth). HSE06's gaps of GaN and AlN are 8% too narrow, and the other hybrids' 5 to 16% too wide. Oxides' gaps may be further off.", "relaxation_energies": "Missed. 20 were too large by 0.17 eV on average (53% of the measured mean), as an offset and not a factor, and the other hybrids' were larger still. In GaN about 0.07 eV of that comes from how the measured ones are defined. Changes within a host were good to 28%, and those over 0.1 eV had the right sign in 96% of pairs. Ten phonon energies were 37% too low, largely as they leave out the ions beyond the cell.", "light": "Missed. All 16 energies were too low, by 0.45 eV on average (17%; DD-r²SCAN's missed by 12% and HISS's by 11%) and by up to 1.3 in ZnO, though changes over 0.2 eV within a host all had the right sign. Ten widths in GaN were within 11% on average, but their order was unreliable.", "cross_sections": "Missed badly. 30 of 44 got a value. The 16 that release under three times their relaxation energy were off by a median factor of 10, and by up to 10⁵. The other 14 were off by a median factor of about 6,000, and by up to 10¹⁰ or more, nearly all too low, as were all 7 at attractive centres.", "barriers": "Missed. The cross-sections' own had a value for only 11, which missed by 0.02 eV on average, or as much as their size. Of the 16 classical barriers on the curves, 8 were under 0.1 eV, and the rest were 0.12 to 2.3 eV. So a high barrier or a small cross-section here doesn't show that the real capture is slow."}, "known_error": "A random sample, of 69 levels of 25 defects, was repeated in HSE06 in a cell about twice as large, at one k-point. In gaps over 2 eV the levels moved by 0.3% of the gap on average, the relaxation energies by 1.5% of their mean and the barriers by 5% of theirs. In narrower gaps those were 1.3%, 7% and 27%, the last mostly in a few cases. Cross-sections typically moved under twofold, but at worst by over 10⁵ (in Ge). By the later, fuller set of those repeats, about one in nine distances between the minima, and one in seven Huang–Rhys factors, moved by 10% or more. Searching 26 crossings in all coordinates changed their barriers by about 20% of their mean, and lowered 5 by over 0.1 eV. In a small cell, VASP's HSE06 repeated 172 sums of the two relaxation energies to 0.3% of their mean in the wider gaps, and to 0.5% in the narrower. In one more it ended in another electronic state, and was 55% higher. A barrier that rests on an extended curve is rough. Searching 47 defects again, with three times the random moves, found a state that was over 0.1 eV lower at 5 of their 154 stable charges (3%), all in oxides.", "definitions": "Q is the mass-weighted distance along the straight line from the higher charge's minimum (x = 0) to the lower's (x = 1). A charge's relaxation energy is its energy at the other's structure above its own minimum. Its phonon energy is from the cell's curvature along Q about that minimum, and its Huang–Rhys factor counts the phonons in its relaxation. A barrier on the curves is the least classical energy at which the two states meet, with the carrier at its band's edge. Tunnelling or a crossing off the line can make a real activation energy far lower, and a repulsive centre's field adds to it. Marcus's is (released − λ)²/4λ, for the mean relaxation energy λ, where the two are within twofold. A capture is inverted if it releases more than the final charge's relaxation energy. Light's energies are vertical ones, between the level and that band's edge. They're given where they lie in the gap and both charges keep the carrier on the defect, and don't show that it glows. A width is at half height, for a Gaussian. It takes one vibration along the line for all those in the cell, and so is narrower than they would give wherever soft and stiff ones both take part. A cross-section is for direct capture by many phonons alone, into one final structure, and is the coefficient over √(3kT/m), with the density-of-states mass. It leaves out capture through excited or hydrogen-like states, other vibrations, Auger capture and light, so a real one can be far larger. The carrier is taken to be in its band, though many oxides trap holes by themselves. A host's atom between the sites, with an empty site beside it, has sometimes just swung aside by about 1 Å, with its bonds whole. A small v is a vacancy.", "notes_with_values_in_HSE06_unless_they_name_another_method": ["Some of these results are doubtful; see the notes after them."], "band_gap_eV": {"HSE06": 8.11, "DD-r²SCAN": 10.15, "HISS": 9.45, "r²SCAN": 7.15}, "level_above_valence_band_eV": {"HSE06": 3.25, "DD-r²SCAN": 4.27, "HISS": 3.96, "r²SCAN": 2.31}, "distance_between_the_minima_u½Å": {"HSE06": 3.16, "DD-r²SCAN": 3.13, "HISS": 3.13, "r²SCAN": 3.24}, "longest_move_of_an_atom_Å": {"HSE06": 0.3, "DD-r²SCAN": 0.3, "HISS": 0.3, "r²SCAN": 0.31}, "part_of_each_relaxation_energy_from_ions_beyond_the_cell_eV": 0.39, "states": [{"charge": 4, "net_spin_μB": 0, "structure_in_HSE06": "One Al lies between the sites, with 6 O at 1.79 to 2.08 Å. One Al lies between the sites, with 6 O at 1.81 to 2.14 Å and 1 Se at 2.47 Å. One Se lies between the sites, with 2 O at 1.74 Å and 2 Al at 2.47 to 2.87 Å. A 6-fold site of Al is empty, 1.49 Å from the Al, 4.06 Å from the Al and 1.62 Å from the Se. A 4-fold site of O is empty, 3.17 Å from the Al, 3.10 Å from the Al and 1.25 Å from the Se. A 6-fold site of Al is empty, 4.14 Å from the Al, 1.41 Å from the Al and 1.07 Å from the Se.", "relaxation_energy_eV": {"HSE06": 2.11, "DD-r²SCAN": 2.31, "HISS": 2.32, "r²SCAN": 1.99}, "phonon_energy_meV": {"HSE06": 42, "DD-r²SCAN": 46, "HISS": 45, "r²SCAN": 40}, "Huang_Rhys_factor": {"HSE06": 45.0, "DD-r²SCAN": 46.0, "HISS": 46.0, "r²SCAN": 43.0}}, {"charge": 3, "net_spin_μB": 1, "structure_in_HSE06": "One Al lies between the sites, with 6 O at 1.79 to 2.10 Å. One Al lies between the sites, with 6 O at 1.79 to 2.30 Å and 1 Se at 2.48 Å. One Se lies 0.95 Å from a 4-fold site of O, with 2 O at 1.78 to 2.04 Å and 3 Al at 2.48 to 2.72 Å. A 6-fold site of Al is empty, 1.48 Å from the Al, 3.94 Å from the Al and 1.60 Å from the Se. A 6-fold site of Al is empty, 4.13 Å from the Al, 1.29 Å from the Al and 1.26 Å from the Se. The two empty sites are 2.65 Å apart.", "relaxation_energy_eV": {"HSE06": 2.02, "DD-r²SCAN": 2.13, "HISS": 2.15, "r²SCAN": 1.98}, "phonon_energy_meV": {"HSE06": 36, "DD-r²SCAN": 38, "HISS": 38, "r²SCAN": 35}, "Huang_Rhys_factor": {"HSE06": 48.0, "DD-r²SCAN": 50.0, "HISS": 50.0, "r²SCAN": 49.0}}], "electron_capture": {"reaction": "Se_O(+4) + e⁻ → Se_O(+3)", "centre": "attractive", "energy_released_eV": {"HSE06": 4.87, "DD-r²SCAN": 5.87, "HISS": 5.49, "r²SCAN": 4.84}, "barrier_rests_on_an_extended_curve_in": "HSE06, HISS and r²SCAN", "barrier_on_the_curves_eV": {"DD-r²SCAN": "not found, as too few points count"}, "Marcus's_barrier_eV": {"HSE06": 0.95, "DD-r²SCAN": 1.5, "HISS": 1.19, "r²SCAN": 1.03}, "emitted_light_eV": {"HSE06": 2.85, "DD-r²SCAN": 3.74, "HISS": 3.34, "r²SCAN": 2.86}, "its_width_at_0_K_eV": {"HSE06": 0.68, "DD-r²SCAN": 0.7, "HISS": 0.7, "r²SCAN": 0.67}, "absorbed_light_that_frees_the_carrier_eV": {"HSE06": 6.98, "DD-r²SCAN": 8.19, "HISS": 7.81, "r²SCAN": 6.83}, "doubts_on_the_cross_section": "An attractive centre often captures much faster through its hydrogen-like states.", "direct_multiphonon_cross_section_at_300_K_cm²": {"HSE06": "under 1e-24", "HISS": "under 1e-24", "r²SCAN": "under 1e-24"}, "in_HSE06": {"coupling_eV_per_u½Å": 0.014, "coupling_taken_at": "Se_O(+3)", "Sommerfeld_factor_at_300_K": 40.0}}, "hole_capture": {"reaction": "Se_O(+3) + h⁺ → Se_O(+4)", "centre": "repulsive", "energy_released_eV": {"HSE06": 3.25, "DD-r²SCAN": 4.27, "HISS": 3.96, "r²SCAN": 2.31}, "barrier_on_the_curves_eV": {"r²SCAN": 0.02}, "Marcus's_barrier_eV": {"HSE06": 0.17, "DD-r²SCAN": 0.47, "HISS": 0.33, "r²SCAN": 0.01}, "emitted_light_eV": {"HSE06": 1.14, "DD-r²SCAN": 1.96, "HISS": 1.64, "r²SCAN": 0.32}, "its_width_at_0_K_eV": {"HSE06": 0.74, "DD-r²SCAN": 0.78, "HISS": 0.78}, "absorbed_light_that_frees_the_carrier_eV": {"HSE06": 5.27, "DD-r²SCAN": 6.41, "HISS": 6.1, "r²SCAN": 4.29}, "doubts_on_the_cross_section": "A point charge overstates the repulsion of so heavy or weakly screened a carrier.", "direct_multiphonon_cross_section_at_300_K_cm²": {"HSE06": "under 1e-24", "DD-r²SCAN": "under 1e-24", "HISS": "under 1e-24", "r²SCAN": 8e-24}, "in_HSE06": {"coupling_eV_per_u½Å": 0.0031, "coupling_taken_at": "Se_O(+4)", "Sommerfeld_factor_at_300_K": 5e-08}}, "agreement_between_methods": {"the_level_lies": {"in the gap's lower half": "HSE06, DD-r²SCAN, HISS and r²SCAN"}, "the_lower_barrier_on_the_curves_is": {"the hole's": "HSE06, HISS and r²SCAN"}, "the_electron's_capture_is": {"inverted": "HSE06, DD-r²SCAN, HISS and r²SCAN"}, "the_hole's_capture_is": {"inverted": "HSE06, DD-r²SCAN, HISS and r²SCAN"}, "range_of_λ_among_the_hybrids_as_percent_of_its_mean": 8}, "atoms_in_HSE06": {"orbital_that_takes_the_carrier": "By Löwdin's projections at x = 0.5 and one k-point, which can make like atoms differ, it has 40% on Se1 (mostly p), 24% on O2 (mostly p) and 15% on Al4 (mostly p), and 1% on the half of the atoms that is furthest from the defect.", "bonds_and_near_distances_that_change_most_Å_from_+4_to_+3": ["Al4–Se1 2.872 → 2.547", "O2–Se1 1.744 → 2.044", "Al3–Se1 2.959 → 2.719", "Al1–O11 2.113 → 2.297", "Al1–O12 2.143 → 2.286", "Al5–O2 1.864 → 1.771"], "columns": "atom | place at x = 0, in Å from the defect's middle | move to x = 1, in Å | moments at x = 0 and 1, in μB | Bader charges likewise", "nearest_atoms": ["Al1 | -0.27 -0.01 2.71 | 0.05 0.00 -0.12 | 0.00 0.01 | 2.57 2.56", "Se1 | -0.05 0.00 0.25 | 0.28 -0.06 -0.10 | 0.00 0.39 | 0.94 0.22", "Al2 | -0.29 0.01 -2.85 | -0.01 0.01 0.02 | 0.00 0.00 | 2.58 2.58", "O1 | -1.10 -1.32 -0.12 | 0.11 0.00 0.02 | 0.00 0.01 | -1.36 -1.37", "O2 | -1.04 1.40 -0.09 | -0.09 0.06 0.07 | 0.00 0.28 | -1.37 -1.41", "O3 | -1.97 0.10 -2.25 | -0.01 0.00 0.00 | 0.00 0.00 | -1.72 -1.72", "O4 | 0.48 -1.50 -2.25 | 0.00 -0.01 -0.02 | 0.00 0.00 | -1.72 -1.72", "O5 | 0.65 1.44 -2.26 | 0.00 0.03 -0.04 | 0.00 0.01 | -1.73 -1.73", "O7 | 0.50 1.57 2.22 | -0.01 0.03 0.03 | 0.00 0.01 | -1.71 -1.72", "O8 | 0.70 -1.50 2.22 | -0.02 -0.04 0.07 | 0.00 0.03 | -1.71 -1.73", "Al3 | 2.16 1.51 -1.02 | -0.04 -0.01 -0.01 | 0.00 0.01 | 2.56 2.56", "O9 | -0.98 1.35 -4.25 | -0.01 0.01 -0.01 | 0.00 0.00 | -1.73 -1.73", "O10 | 1.24 -0.07 -4.26 | 0.00 0.00 -0.01 | 0.00 0.00 | -1.73 -1.73", "O11 | -0.98 -1.36 4.17 | -0.03 -0.05 0.06 | 0.00 0.00 | -1.73 -1.73", "O12 | -1.11 1.29 4.18 | -0.03 0.02 0.03 | 0.00 0.00 | -1.73 -1.73", "Al4 | 2.24 -1.58 0.96 | -0.09 0.04 -0.03 | 0.00 0.11 | 2.57 2.54", "Al5 | -2.70 1.37 -0.93 | 0.03 0.00 0.04 | 0.00 0.01 | 2.60 2.59"]}, "curves_in_HSE06": {"columns": "x | Q in u½Å | the cell's energy in eV above its own minimum, of Se_O(+4) | of Se_O(+3). Brackets mark a point that the curve leaves out, as one charge's electrons are changing their state there or before it, and a dash one that wasn't obtained.", "points": ["-1.03 | -3.25 | 2.604 | –", "-0.77 | -2.43 | 1.411 | –", "-0.52 | -1.63 | 0.615 | (3.312)", "-0.27 | -0.84 | 0.158 | (2.396)", "0.00 | 0.00 | 0.000 | 1.622", "0.25 | 0.79 | 0.125 | 0.927", "0.50 | 1.58 | 0.476 | 0.407", "0.75 | 2.37 | 1.018 | 0.100", "1.00 | 3.16 | 1.718 | 0.000", "1.30 | 4.09 | 2.707 | 0.133", "1.63 | 5.14 | 3.986 | 0.591", "1.98 | 6.24 | 5.419 | 1.394", "2.34 | 7.40 | (6.986) | 2.604"]}, "host_crystal": {"primitive_cell_Å": ["-4.7596 0.0000 0.0000", "2.3798 -4.1219 0.0000", "-2.3798 1.3740 4.3321"], "supercell_matrix": [[-2, -3, -1], [0, 2, -1], [3, 0, -1]], "nearest_image_Å": 12.7, "means_over_directions_in_r²SCAN": {"optical_permittivity": 3.1, "static_permittivity": 10.1, "mean_longitudinal_optical_phonon_meV": 108}, "masses_of_one_band_and_valley_in_HSE06": {"electron": {"density_of_states": 0.38, "harmonic_mean": 0.38}, "hole": {"density_of_states": 2.1, "harmonic_mean": 0.9}}}, "notes_on_the_results": {"notes_with_values_in_HSE06_unless_they_name_another_method": ["In Se_O(+4), Se has left its site.", "Se_O(+3) is never the lowest charge (a negative U), by at least 0.86 eV: +4 and 0 are equal at 2.39 eV from the valence band's edge.", "In HSE06, DD-r²SCAN, HISS and r²SCAN the charge correction of Se_O(+4) is large or fits poorly, so the level is less sure."]}, "run_times": ["HSE06 relaxation and search for lower electronic states in our DFT code, 3 runs (190 atoms): 19 to 30 s each on one H100.", "HSE06 in our DFT code: both charges' relaxations, the points of both curves, and the searches for lower electronic states (190 atoms): 147 s on one H100.", "HSE06 relaxation of the perfect supercell, and band edges in the primitive cell, in our DFT code (190 atoms): 22 s on one H200.", "HSE06 electron–phonon couplings with the band edges in our DFT code (190 atoms): 112 s on one H100.", "DD-r²SCAN in our DFT code: both charges' relaxations, the points of both curves, and the searches for lower electronic states (190 atoms): 201 s on one H100.", "DD-r²SCAN relaxation of the perfect supercell, and band edges in the primitive cell, in our DFT code (190 atoms): 14 s on one H200.", "HISS in our DFT code: both charges' relaxations, the points of both curves, and the searches for lower electronic states (190 atoms): 189 s on one H100.", "HISS relaxation of the perfect supercell, and band edges in the primitive cell, in our DFT code (190 atoms): 28 s on one H200.", "r²SCAN in our DFT code: both charges' relaxations, the points of both curves, and the searches for lower electronic states (190 atoms): 797 s on 32 vCPUs (AMD EPYC 9755).", "r²SCAN relaxation of the perfect supercell, and band edges in the primitive cell, in our DFT code (190 atoms): 12 s on 32 vCPUs (AMD EPYC)."]}